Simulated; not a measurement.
{"material": "amorphous Si₆₂P₃₀Y₈ oxide", "nominal_atomic_percent": {"O": 67.85, "P": 9.65, "Si": 19.94, "Y": 2.57}, "how_its_cells_were_made": "The learned potential PET-MAD-S 1.6 cooled 6 melts of about 99 atoms (starting temperature 4100 to 4500 K) at 91 to 99 K/ps, with its pressure corrected to DFT's, to 45% of their starting temperature, and then to 300 K in a few ps. VASP, in r²SCAN+rVV10 without spin, then relaxed each glass's atoms and volume at 0 K. Springs kept the hot anions from pairing. So fast a quench leaves more disorder than a real glass has, and the composition may really crystallise or unmix.", "cells": 6, "density": {"method": "The volume that VASP's r²SCAN+rVV10 gave after the learned potential's quench.", "known_error": "It was 4% from the measured density (root mean square) in 45 oxide glasses and dense films.", "g_per_cm3": 2.52}, "thermal_conductivity": {"method": "Calculated by the harmonic theory of Allen and Feldman, in r²SCAN+rVV10 without spin, by our plane-wave PAW DFT code. That relaxed each cell's atoms again at its volume, to 0.003 eV/Å, and found its force constants by perturbation theory, at 500 eV and Γ. They were interpolated to 4×4×4 wavevectors, with the long-ranged forces of the Born charges. A mode's diffusivity sums its couplings to the others by the heat flux, and we gave that sum's delta function a Gaussian's standard deviation of 1.5 to 1.6 meV, which is four spacings of the lower half of the modes. The modes have Bose–Einstein statistics, and the structure is frozen at every temperature. Anharmonicity, the long free paths of sound waves, any electrons' heat and a film's interfaces are left out.", "known_error": "It usually reads low, and it failed its check on films. For about 55 bulk oxide glasses at room temperature, it gave a median 0.8 of the measured value, and 0.65 to 1.1 for eight in ten. About a quarter of those were measured as diffusivities, which we multiplied by our own heat capacities. For 19 oxide and nitride films the median was 0.8 too, but that range was 0.5 to 1.6, and it predicted the changes between one laboratory's films no better than assuming none. In–Zn and In–Ga–Zn oxides read 0.45 to 0.75, and no oxide of Hf or Zr could be checked. Other temperatures are nearly unchecked, and the cold values can be much lower still, as Si₃N₄'s was at 100 K.", "numerical_tests": "In tests on three to fourteen oxide cells each, other k-points, a higher cutoff or HSE06 moved the value at 300 K by under 2%. Twice the atoms moved Al₂O₃'s by 2%, and SiO₂'s by −1 ± 8%. VASP's force constants, with our own sum, agreed within 3% in two cells.", "cautions": ["Some of these results are doubtful; see the notes after them."], "at_300_k_w_per_m_k": 0.749, "its_standard_error_over_the_cells": 0.02, "by_cell_at_300_k_w_per_m_k": {"1": 0.745, "2": 0.67, "3": 0.748, "4": 0.781, "5": 0.755, "6": 0.792}, "thermal_diffusivity_at_300_k_mm2_per_s": 0.43, "by_temperature_w_per_m_k": {"100 K": 0.397, "150 K": 0.533, "200 K": 0.627, "250 K": 0.696, "300 K": 0.749, "400 K": 0.823, "500 K": 0.872, "600 K": 0.904}, "notes_on_the_results": {"cautions": ["In cell 1, some interpolated modes away from Γ are imaginary, and are left out."]}}, "minimum_thermal_conductivity": {"method": "Cahill and Pohl's formula, for comparison, with the speeds of sound from Voigt's averages of VASP's r²SCAN+rVV10 elastic constants. For those a learned potential proposed how the ions follow a strain.", "known_error": "For about 75 oxides and nitrides, the value at 300 K was a median 1.0 times the measured one, and 0.7 to 1.6 for eight in ten. Such cells' Young's moduli average about a fifth under the measured ones, so the speeds are probably a tenth low.", "longitudinal_and_transverse_speeds_km_per_s": [5.17, 3.09], "at_300_k_w_per_m_k": 0.96, "at_high_temperature_w_per_m_k": 1.1}, "thermodynamics": {"method": "Our harmonic sums over the same r²SCAN+rVV10 modes of our DFT code, at constant volume.", "known_error": "They weren't checked against measurements. They leave out anharmonicity, expansion, the glass transition and the configurational entropy.", "heat_capacity_j_per_g_k": {"100 K": 0.259, "150 K": 0.398, "200 K": 0.514, "250 K": 0.61, "300 K": 0.691, "400 K": 0.815, "500 K": 0.901, "600 K": 0.96}, "vibrational_entropy_at_300_k_j_per_k_and_mole_of_atoms": 14.9, "zero_point_energy_mev_per_atom": 103.0}, "vibrations": {"method": "Our sums over the same harmonic r²SCAN+rVV10 modes and Allen–Feldman diffusivities of our DFT code, with the cells pooled. A participation ratio is 1 where all atoms share a mode's energy equally.", "known_error": "They weren't checked against measurements. In four cells of various glasses, VASP's wavenumbers agreed within about 5 cm⁻¹ (root mean square). So small a cell describes the lowest band poorly, and overstates a localised mode's participation ratio.", "columns": ["per cent of the modes", "their mean diffusivity in mm²/s", "per cent of the conductivity at 300 K", "their mean participation ratio at Γ", "per cent of the infrared intensity at Γ, by the Born charges of every cell"], "by_wavenumber_per_cm": {"0 to 100": [7.1, 0.806, 21.9, 0.46, 0.1], "100 to 200": [12.2, 0.631, 28.6, 0.45, 0.8], "200 to 300": [11.8, 0.45, 18.3, 0.44, 1.9], "300 to 400": [12.1, 0.34, 12.6, 0.44, 3.9], "400 to 500": [11.7, 0.262, 8.3, 0.43, 11.0], "500 to 600": [7.0, 0.211, 3.4, 0.34, 3.9], "600 to 700": [4.5, 0.236, 1.9, 0.33, 2.0], "700 to 800": [6.4, 0.233, 2.1, 0.29, 3.9], "800 to 900": [4.4, 0.125, 0.7, 0.19, 3.9], "900 to 1000": [3.0, 0.078, 0.2, 0.09, 11.9], "1000 to 1100": [7.6, 0.172, 0.8, 0.19, 32.7], "1100 to 1200": [7.3, 0.247, 0.9, 0.22, 16.5], "1200 to 1300": [3.5, 0.216, 0.3, 0.13, 5.4], "1300 to 1400": [1.3, 0.051, 0.0, 0.04, 2.2]}}, "dielectric_response": {"method": "Perturbation theory in r²SCAN+rVV10 by our DFT code, on a shifted 2×2×2 mesh, with the ions' part from the harmonic modes at Γ. One soft mode can dominate that part in a cell, so these are medians over every cell.", "known_error": "These weren't themselves checked against measurements. In 356 oxide cells both constants were a median 2% above those of a method in VASP, whose static constant erred by about 25% against measured oxides. That one was 1.6 to 1.8 times too high for five of nine films with much La or Zr, and only 0.4 to 0.6 of the four highest measured constants, those of Nb₂O₅, SrTa₂O₆, LaLuO₃ and a bismuth borate.", "electronic_dielectric_constant": 2.3, "static_dielectric_constant": 4.67, "mean_born_charges_e": {"O": -1.6, "P": 3.51, "Si": 3.31, "Y": 3.65}}, "run_times": ["r²SCAN+rVV10 relaxation, perturbation theory with a field and Allen–Feldman sums in our DFT code, 6 runs (96 to 100 atoms): 324 to 456 s each on 16 vCPUs (AMD EPYC)."]}